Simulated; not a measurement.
{"fragment": "AlH(CH3)", "formula": "AlCH4", "covered_by": "CH3*, 8 in the cell, or 7.8 a nm²", "face": "IrAl(110)", "about": "Part of a network of reactions for the thermal atomic layer deposition of IrAl on itself. The slab was cut from the crystal at rev-vdW-DF2's lattice (a = 3.006 Å), and is 6.5 Å thick, with its lowest 50% of atoms held and Al and Ir outermost. In rev-vdW-DF2 it had the lowest surface energy, by only 1 to 3%, of 8 endings of 5 low-index faces that aren't polar, each in its smallest cell, at chemical potentials midway between those of the film's equilibria with its two neighbouring solids. In rev-vdW-DF2's tests of this slab with Cl, CO and an adatom, a finer k-mesh than the energies' moved an energy of adsorption by up to 0.04 eV (2.2%), a wider cell (where the site was the same) by 0.02 eV (1.0%), and more held layers by 0.08 eV (4.1%), where the percentages are of those energies' mean size.", "method": "Plane-wave PAW DFT in our DFT code. rev-vdW-DF2 made the structures and vibrations, from starts that learned potentials proposed, and r²SCAN+rVV10, optB88-vdW and RPBE are single points on those structures. optB88-vdW is close kin to rev-vdW-DF2, so their agreement shows little. RPBE has no dispersion, so it binds large fragments too weakly, to the slab and to each other. A star marks what is adsorbed. Energies are electronic, with no zero-point energy unless they say so. PET-MAD ran with D3 dispersion. The slab is Al32Ir32, with its lowest 32 atoms held, in a cell of 1.02 nm² by 25 Å, with a dipole correction. Its k-mesh is 2×2 shifted for structures and 3×3 for energies, which are extrapolated from a Gaussian smearing of 0.2 eV. Each energy had a search for lower electronic states. rev-vdW-DF2's also tested for a magnet, and the other methods have spin only where it found one. In a bond or a structure the slab's atoms are marked (s) and the layer's (l), and z is from the slab's highest atom under the layer alone. Atoms count as bonded within 1.22 times the sum of their covalent radii plus 0.1 Å, and hollows of different stacking aren't told apart. Wavenumbers are with the slab held still, so by the reduced mass the stretch of a bond to one of its atoms is too low, by up to about half where that atom is much the lighter. The layer is held still too, so the stretch of a heavy atom's bond to one of its light atoms can be several times too low. The layer's copies are spectators, and whatever the equation names is added to them. Every structure has that same count, which stay whole on the slab but are arranged anew, and its energy is taken against the layer alone, as its own search arranged it, which needn't be the lowest way. What is added can squeeze the spectators into the rest of a small cell, which can cost more than on a wide face at this coverage. Only a metal atom that is added, bare or in a complex, may bond to spectators, and not if one of its ligands is their like. Any other bond to one counts as another species, and so as another step. Whether such a layer would form, or last at a process's temperature, isn't tested here.", "the_layer_alone_in_rev-vdW-DF2": {"copies_by_their_bonds": {"C to 1 Ir": 8}}, "known_errors": ["Against 9 binding energies of H, O and small molecules on Ru, Rh and Ir, derived from measurements, the mean absolute error was 0.33 eV (29% of the mean size) in rev-vdW-DF2, 0.49 (43%) in r²SCAN+rVV10, 0.33 (29%) in optB88-vdW and 0.29 (25%) in RPBE. In rev-vdW-DF2, all of them were too strong. RPBE's error is mostly that of NH₃ and two alkanes, which it binds too weakly or not at all. In rev-vdW-DF2, 7 differences between them of over 0.2 eV (0.61 on average) were 25% off, and 100% had the right sign. So rev-vdW-DF2 missed our pass mark (0.2 eV and 25%, with differences under 50% off and 85% right in sign). Trends between faces are barely tested. No measured case had a halogen, a precursor or a large ligand, or was on Mo or a compound.", "In all 26 whole reactions that were checked against tabulated enthalpies (of metal halides, carbonyls and RuO₄), all four methods put the way from the gaseous precursor to the film too far uphill, by a mean 1.6 to 1.9 eV a molecule (47% to 57% of the mean size). Their spread doesn't show this error, and how it's shared among the steps is unknown.", "That check is of clean faces. Among spectators only two values were checked, water's binding among O on Ru and CO's barrier to burning among O on Rh (with 0.44 of a layer, against the measured 0.5), and the mean absolute error was 0.18 eV (20% of the mean size) in rev-vdW-DF2, 0.33 (37%) in r²SCAN+rVV10, 0.18 (21%) in optB88-vdW and 0.27 (30%) in RPBE. These are too few for a pass.", "A lower arrangement may exist. A fragment that is no step's reactant has seldom had such a start.", "Of 161 random states and tops on covered faces, a search twice as long from another seed found one lower by over 0.1 eV for 29 (18%), by 1.12 eV at most, and only a higher one for 25. It found one for 1 of the 2 that had none.", "In 14 random cases with no spin in the narrower cells, VASP's r²SCAN+rVV10 gave the saddles' heights over their two ends within 0.008 eV of this program's on average (1.0% of their mean size), and 0.04 eV at worst."], "search": "The learned potential PET-MAD relaxed 72 starts, and then 48 changes to the lowest. One more had DFT's state on the clean face, held while the spectators settled. Some were set aside, as it bonded to a spectator (50 starts); a spectator rose out of contact with the slab (7 starts); it broke up (3 starts). Another learned potential relaxed the lowest again. DFT relaxed 4 of the proposed structures.", "reaction": "Al(solid) + CH4(g) → AlH(CH3)*", "its_energy_eV": {"covered": {"rev-vdW-DF2": 0.11, "r²SCAN+rVV10": -0.15, "optB88-vdW": 0.01, "RPBE": 0.96, "range": "1.11 eV, 361% of their mean size (0.26 eV without RPBE)", "signs": "differ"}, "clean": {"rev-vdW-DF2": -1.83, "r²SCAN+rVV10": -2.11, "optB88-vdW": -1.85, "RPBE": -1.44}}, "rise_from_the_clean_face_eV": {"rev-vdW-DF2": 1.93, "r²SCAN+rVV10": 1.96, "optB88-vdW": 1.86, "RPBE": 2.4, "range": "0.54 eV, 27% of their mean size (0.10 eV without RPBE)", "signs": "agree"}, "in_rev-vdW-DF2": {"bonded": "Al to 2 Al and 2 Ir; H to 1 Ir", "bonded_on_the_clean_face": "Al to 2 Al and 2 Ir; H to 1 Ir", "bonds_to_the_slab_Å": {"Al1–Ir(s)": [2.38, 2.55], "Al1–Al(s)": [2.91, 2.97], "H6–Ir(s)": [1.64]}, "own_bonds_Å": {"Al1–C2": 1.96, "C2–H3": 1.1, "C2–H4": 1.1, "C2–H5": 1.1, "Al1–H6": 1.99}, "bader_charge_e": 1.03, "bader_charges_e": {"Al1": 2.01, "C2": -0.74, "H3": 0.01, "H4": 0.01, "H5": 0.02, "H6": -0.28}, "work_function_eV": {"the_layer_alone": 4.68, "with_it": 4.51}, "wavenumbers_cm-1": "68 80 107 171 202 276 456 618 649 653 798 1175 1391 1394 1968 2932 3003 3012", "to_the_nearest_spectators_Å": ["H6–H(l) 2.10", "Al1–H(l) 2.87", "Al1–H(l) 3.06"], "structure_Å": "Al1 0.00 0.00 1.89; C2 -0.02 0.01 3.84; H3 -1.05 -0.07 4.24; H4 0.41 0.94 4.24; H5 0.55 -0.83 4.25; H6 -1.42 -1.35 1.57; Al(s) -1.88 1.16 -0.10; Al(s) 1.62 -1.42 -0.07; Ir(s) -0.95 -1.43 0.00; Ir(s) 0.68 1.05 -0.14; H(l) -2.64 -2.74 2.56; H(l) 2.54 -1.28 2.25; H(l) -2.97 0.49 2.41"}, "notes_on_the_results": {"doubts": ["AlH(CH3)*, with the layer, moves an atom of the slab by about 0.91 Å, so it doesn't simply lie on the face as that was cut.", "AlH(CH3)* on the clean face is 0.80 eV higher in rev-vdW-DF2 in the lowest pose found with no bond past the usual limit."]}, "run_times": ["a search for a fragment's layers with the learned potential PET-MAD (120 atoms): 3,620 s on 16 vCPUs (AMD EPYC).", "anneals by molecular dynamics, and relaxations with a learned potential, and not DFT (96 atoms): 105 s on one shared H100.", "relaxations with a learned potential, and not DFT, 2 runs (96 to 102 atoms): 1 s each on one shared H100.", "rev-vdW-DF2 relaxation of a slab in our DFT code, 9 runs (96 to 102 atoms): 58 to 276 s each on 16 vCPUs (AMD EPYC, Intel Xeon).", "rev-vdW-DF2 single point on a slab in our DFT code, with a search for lower electronic states, 4 runs (96 to 102 atoms): 22 to 491 s each on 16 vCPUs (AMD EPYC, Intel Xeon).", "a search for a fragment's poses with the learned potential PET-MAD (70 atoms): 98 s on 16 vCPUs (AMD EPYC).", "a search for a fragment's poses among spectators with the learned potential PET-MAD (102 atoms): 507 s on 16 vCPUs (Intel Xeon).", "a search for spectators' places around a held fragment with the learned potential PET-MAD (102 atoms): 168 s on 16 vCPUs (Intel Xeon).", "r²SCAN+rVV10 single point on a slab in our DFT code, with a search for lower electronic states, 2 runs (96 to 102 atoms): 80 to 116 s each on 16 vCPUs (AMD EPYC).", "optB88-vdW single point on a slab in our DFT code, with a search for lower electronic states, 2 runs (96 to 102 atoms): 47 to 120 s each on 16 vCPUs (AMD EPYC, Intel Xeon).", "RPBE single point on a slab in our DFT code, with a search for lower electronic states, 2 runs (96 to 102 atoms): 38 to 44 s each on 16 vCPUs (AMD EPYC, Intel Xeon).", "rev-vdW-DF2 force constants of an adsorbate by finite differences in our DFT code (102 atoms): 1,122 s on 16 vCPUs (Intel Xeon)."]}